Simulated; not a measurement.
{"formula": "BaAg2GeS4", "space_group": "I-42m", "property": "Pockels effect", "method": {"name": "r²SCAN perturbation theory for χ⁽²⁾, the Raman tensors, the Born charges and the vibrations at Γ, in a clamped cell at 0 K and at low optical frequency", "program": "The DFT code, with our own scripts for combining those by Veithen, Gonze and Ghosez's formula", "known_error": "In our tests on three crystals whose gaps in r²SCAN are under 1.5 eV, CdSe's r was 0.9 times the measured one, GaAs's 1.4 times, and CuCl's had the wrong sign."}, "notes": ["r is in Voigt's notation, with x, y and z along a, b and c. Symmetry gives the entries that aren't listed, and all change sign in the inverted crystal.", "Each largest value is over all polarisations of the light and directions of the field. The field's sense, which isn't given, is the one that makes r positive, and its parts' signs follow that.", "A field E changes the refractive index n by −n³rE/2.", "A direction in square brackets is a lattice vector's.", "The remaining notes are on the crystal's structure and ground state.", "r²SCAN puts Cu's and Ag's filled d levels too high, so such a compound's gap is typically 0.6 to 1.1 eV too narrow, and can close."], "structure": {"cell": {"a": 6.827, "c": 8.137}, "sites": [["Ag", "4d", 0, 0.5, 0.25], ["Ba", "2a", 0, 0, 0], ["Ge", "2b", 0, 0, 0.5], ["S", "8i", 0.189, 0.189, 0.3447]], "relaxed_in": "r²SCAN", "starting_structure": "a measured one from the Crystallography Open Database"}, "values": {"largest_r_pm_per_V": 3.0, "largest_n3r_pm_per_V": 43.5, "largest_n3r_over_the_permittivity_along_the_field_pm_per_V": 4.09, "of_the_largest_r": {"light_polarised": "along [111]", "field": "at θ = 64° from z and φ = 45° from x", "electrons_part_pm_per_V": 1.16, "ions_part_pm_per_V": 1.84, "clamped_permittivity_along_the_field": 10.7, "vibrations_that_give_most": [{"frequency_cm-1": 240, "part_pm_per_V": 1.18, "kinetic_energy": "78% on S and 14% on Ge"}, {"frequency_cm-1": 117, "part_pm_per_V": 0.49, "kinetic_energy": "29% on S, 29% on Ge, 22% on Ba and 20% on Ag"}, {"frequency_cm-1": 389, "part_pm_per_V": -0.28, "kinetic_energy": "72% on S and 28% on Ge"}]}, "r_pm_per_V": {"r41": 2.74, "r63": 2.25}, "electrons_parts_pm_per_V": {"r41": 1.06, "r63": 0.88}, "ions_parts_pm_per_V": {"r41": 1.68, "r63": 1.37}, "refractive_indices_for_light_polarised": {"across c": 2.519, "along c": 2.302}}, "ground_state": {"method": "r²SCAN", "program": "dft", "energy_above_hull_meV_per_atom": 0, "magnetic_order": "none"}, "notes_on_the_results": {"notes": ["The electrons' response keeps r²SCAN's own gap, which is about 1.0 eV on its k-mesh, though a mesh can miss the band edges. The cell is clamped, as above its acoustic resonances, so the part that a piezoelectric strain adds is left out.", "The product n³r is largest for about the same light and field as r.", "The ratio of n³r to the clamped permittivity along the field is largest for about the same light and field as n³r. That permittivity is 10.6."]}, "run_times": {"this_property": ["r²SCAN DFPT Raman tensors and χ⁽²⁾ with their ground state (8 atoms, 4×4×4 k-mesh, 6×6×6 k-mesh for the density and further k-points of its own for the field's response): 4.0 min on 16 vCPUs (AMD EPYC).", "r²SCAN DFPT Γ-point phonons, permittivity and Born charges with their ground state (8 atoms, 5×5×5 k-mesh, further k-points of its own for the field's response): 37 s on 16 vCPUs (AMD EPYC).", "Together these used 74 vCPU-minutes."]}}